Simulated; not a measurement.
{"series": "the step Si–Si + H₂ → Si–H + H–Si, at the O vacancy of amorphous SiO₂ in a stack of SiO₂ on the polar faces of GaN, by its depth at interface 1, the Ga face, (0001), of GaN under SiO₂", "what_changes": "its depth, and with it the local bonds and strain, which differ from site to site", "about": "These values are gathered from the members' own records, and the series may have further members that aren't given here. A pair of members is compared in the methods that have both. The methods disagree on it if two put it in opposite orders, each by more than any stated margin, and it's otherwise too close to tell if one is within that margin. Signs are counted likewise. A percentage is null where the mean size is within the margin. Agreement between methods doesn't show that they're right.", "quantities": [{"quantity": "the barrier from the start, in eV", "methods_and_checks": ["Plane-wave PAW DFT, with waves that fade out about a cutoff of 510 eV and end at 561, the one k-point (¼, ¼, ¼) and 0.01 eV of Gaussian smearing. A learned potential proposed each route, and r²SCAN and HSE06 each relaxed its ends and its elastic band, unless a member's note says otherwise. The other hybrids are single points on HSE06's path, and the other functionals on r²SCAN's. Each member has its own lowest route, so the partner atoms can differ, as well as what the series changes. A route has a start and an end. Each is this route's own local minimum, with the reactants or the products side by side, and their lowest form can lie well under it. A site alone was relaxed once from the clean stack's structure, with no search for lower forms. Against 10 measured activation energies of H₂'s reaction with dangling bonds and of the H's loss, with zero-point terms, HSE06 was 0.35 eV off on average (16% of their size). That missed our marks, but beat predicting no change between like cases. The others' mean misses were: HISS 0.36 eV (17%), r²SCAN 0.39 eV (18%). At the Si and Ge of a channel, its barriers counted from H₂ in the gas were on average 0.33 eV too low (21%), and its energies to free an H atom 0.48 eV too high (18%). Some of the measured barriers count from H₂ dissolved in the oxide, which could move that first error by 0.1 eV (6%) either way. Those are all in Si, SiGe, SiC or SiO₂, and no other material's, passivant's or step's energy was checked."], "members": [{"member": "at a depth of 3.0 Å (O263, which was bonded to four O)", "note": "In HSE06 and r²SCAN an atom over 5 Å away moves by over 0.4 Å between the ends, so the energies may include a change in the stack itself.", "HSE06": 2.64, "HISS": 2.87, "r²SCAN": 2.54, "r²SCAN+rVV10": 2.52, "RPBE": 2.53}, {"member": "at a depth of 6.1 Å (O218, which was bonded to four O)", "note": "In HSE06 and r²SCAN an atom over 5 Å away moves by over 0.4 Å between the ends, so the energies may include a change in the stack itself. The two paths differ in whether Ga137–O151 changes, so some of the functionals' spread may come from that.", "HSE06": 1.97, "HISS": 2.03, "r²SCAN": 1.99, "r²SCAN+rVV10": 2.01, "RPBE": 2.15}], "agreement": {"margin": 0.05, "all methods": {"on_each_member's_sign": {"agree": 2, "disagree": 0}, "on_each_pair's_order": {"agree": 1, "disagree": 0}}, "HISS against HSE06": {"on_each_member's_sign": {"agree": 2, "disagree": 0}, "on_each_pair's_order": {"agree": 1, "disagree": 0}, "mean_difference": 0.145, "mean_absolute_difference_as_percent_of_the_mean_size": 6.3, "mean_absolute_difference_in_changes_between_members_as_percent_of_their_mean_size": 25.4}, "r²SCAN against HSE06": {"on_each_member's_sign": {"agree": 2, "disagree": 0}, "on_each_pair's_order": {"agree": 1, "disagree": 0}, "mean_difference": -0.04, "mean_absolute_difference_as_percent_of_the_mean_size": 2.6, "mean_absolute_difference_in_changes_between_members_as_percent_of_their_mean_size": 17.9}, "r²SCAN+rVV10 against HSE06": {"on_each_member's_sign": {"agree": 2, "disagree": 0}, "on_each_pair's_order": {"agree": 1, "disagree": 0}, "mean_difference": -0.04, "mean_absolute_difference_as_percent_of_the_mean_size": 3.5, "mean_absolute_difference_in_changes_between_members_as_percent_of_their_mean_size": 23.9}, "RPBE against HSE06": {"on_each_member's_sign": {"agree": 2, "disagree": 0}, "on_each_pair's_order": {"agree": 1, "disagree": 0}, "mean_difference": 0.035, "mean_absolute_difference_as_percent_of_the_mean_size": 6.3, "mean_absolute_difference_in_changes_between_members_as_percent_of_their_mean_size": 43.3}}}, {"quantity": "the reverse barrier, in eV", "methods_and_checks": ["Plane-wave PAW DFT, with waves that fade out about a cutoff of 510 eV and end at 561, the one k-point (¼, ¼, ¼) and 0.01 eV of Gaussian smearing. A learned potential proposed each route, and r²SCAN and HSE06 each relaxed its ends and its elastic band, unless a member's note says otherwise. The other hybrids are single points on HSE06's path, and the other functionals on r²SCAN's. Each member has its own lowest route, so the partner atoms can differ, as well as what the series changes. A route has a start and an end. Each is this route's own local minimum, with the reactants or the products side by side, and their lowest form can lie well under it. A site alone was relaxed once from the clean stack's structure, with no search for lower forms. Against 10 measured activation energies of H₂'s reaction with dangling bonds and of the H's loss, with zero-point terms, HSE06 was 0.35 eV off on average (16% of their size). That missed our marks, but beat predicting no change between like cases. The others' mean misses were: HISS 0.36 eV (17%), r²SCAN 0.39 eV (18%). At the Si and Ge of a channel, its barriers counted from H₂ in the gas were on average 0.33 eV too low (21%), and its energies to free an H atom 0.48 eV too high (18%). Some of the measured barriers count from H₂ dissolved in the oxide, which could move that first error by 0.1 eV (6%) either way. Those are all in Si, SiGe, SiC or SiO₂, and no other material's, passivant's or step's energy was checked."], "members": [{"member": "at a depth of 3.0 Å (O263, which was bonded to four O)", "note": "In HSE06 and r²SCAN an atom over 5 Å away moves by over 0.4 Å between the ends, so the energies may include a change in the stack itself.", "HSE06": 2.73, "HISS": 3.08, "r²SCAN": 2.62, "r²SCAN+rVV10": 2.6, "RPBE": 2.41}, {"member": "at a depth of 6.1 Å (O218, which was bonded to four O)", "note": "In HSE06 and r²SCAN an atom over 5 Å away moves by over 0.4 Å between the ends, so the energies may include a change in the stack itself. The two paths differ in whether Ga137–O151 changes, so some of the functionals' spread may come from that.", "HSE06": 3.85, "HISS": 4.06, "r²SCAN": 3.77, "r²SCAN+rVV10": 3.75, "RPBE": 3.83}], "agreement": {"margin": 0.05, "all methods": {"on_each_member's_sign": {"agree": 2, "disagree": 0}, "on_each_pair's_order": {"agree": 1, "disagree": 0}}, "HISS against HSE06": {"on_each_member's_sign": {"agree": 2, "disagree": 0}, "on_each_pair's_order": {"agree": 1, "disagree": 0}, "mean_difference": 0.28, "mean_absolute_difference_as_percent_of_the_mean_size": 8.5, "mean_absolute_difference_in_changes_between_members_as_percent_of_their_mean_size": 12.5}, "r²SCAN against HSE06": {"on_each_member's_sign": {"agree": 2, "disagree": 0}, "on_each_pair's_order": {"agree": 1, "disagree": 0}, "mean_difference": -0.095, "mean_absolute_difference_as_percent_of_the_mean_size": 2.9, "mean_absolute_difference_in_changes_between_members_as_percent_of_their_mean_size": 2.7}, "r²SCAN+rVV10 against HSE06": {"on_each_member's_sign": {"agree": 2, "disagree": 0}, "on_each_pair's_order": {"agree": 1, "disagree": 0}, "mean_difference": -0.115, "mean_absolute_difference_as_percent_of_the_mean_size": 3.5, "mean_absolute_difference_in_changes_between_members_as_percent_of_their_mean_size": 2.7}, "RPBE against HSE06": {"on_each_member's_sign": {"agree": 2, "disagree": 0}, "on_each_pair's_order": {"agree": 1, "disagree": 0}, "mean_difference": -0.17, "mean_absolute_difference_as_percent_of_the_mean_size": 5.2, "mean_absolute_difference_in_changes_between_members_as_percent_of_their_mean_size": 26.8}}}, {"quantity": "the reaction energy, in eV", "methods_and_checks": ["Plane-wave PAW DFT, with waves that fade out about a cutoff of 510 eV and end at 561, the one k-point (¼, ¼, ¼) and 0.01 eV of Gaussian smearing. A learned potential proposed each route, and r²SCAN and HSE06 each relaxed its ends and its elastic band, unless a member's note says otherwise. The other hybrids are single points on HSE06's path, and the other functionals on r²SCAN's. Each member has its own lowest route, so the partner atoms can differ, as well as what the series changes. A route has a start and an end. Each is this route's own local minimum, with the reactants or the products side by side, and their lowest form can lie well under it. A site alone was relaxed once from the clean stack's structure, with no search for lower forms. Against 10 measured activation energies of H₂'s reaction with dangling bonds and of the H's loss, with zero-point terms, HSE06 was 0.35 eV off on average (16% of their size). That missed our marks, but beat predicting no change between like cases. The others' mean misses were: HISS 0.36 eV (17%), r²SCAN 0.39 eV (18%). At the Si and Ge of a channel, its barriers counted from H₂ in the gas were on average 0.33 eV too low (21%), and its energies to free an H atom 0.48 eV too high (18%). Some of the measured barriers count from H₂ dissolved in the oxide, which could move that first error by 0.1 eV (6%) either way. Those are all in Si, SiGe, SiC or SiO₂, and no other material's, passivant's or step's energy was checked."], "members": [{"member": "at a depth of 3.0 Å (O263, which was bonded to four O)", "note": "In HSE06 and r²SCAN an atom over 5 Å away moves by over 0.4 Å between the ends, so the energies may include a change in the stack itself.", "HSE06": -0.09, "HISS": -0.21, "r²SCAN": -0.08, "r²SCAN+rVV10": -0.08, "RPBE": 0.12}, {"member": "at a depth of 6.1 Å (O218, which was bonded to four O)", "note": "In HSE06 and r²SCAN an atom over 5 Å away moves by over 0.4 Å between the ends, so the energies may include a change in the stack itself. The two paths differ in whether Ga137–O151 changes, so some of the functionals' spread may come from that.", "HSE06": -1.88, "HISS": -2.03, "r²SCAN": -1.78, "r²SCAN+rVV10": -1.73, "RPBE": -1.68}], "agreement": {"margin": 0.05, "all methods": {"on_each_member's_sign": {"agree": 1, "disagree": 1}, "on_each_pair's_order": {"agree": 1, "disagree": 0}}, "HISS against HSE06": {"on_each_member's_sign": {"agree": 2, "disagree": 0}, "on_each_pair's_order": {"agree": 1, "disagree": 0}, "mean_difference": -0.135, "mean_absolute_difference_as_percent_of_the_mean_size": 13.7, "mean_absolute_difference_in_changes_between_members_as_percent_of_their_mean_size": 1.7}, "r²SCAN against HSE06": {"on_each_member's_sign": {"agree": 2, "disagree": 0}, "on_each_pair's_order": {"agree": 1, "disagree": 0}, "mean_difference": 0.055, "mean_absolute_difference_as_percent_of_the_mean_size": 5.6, "mean_absolute_difference_in_changes_between_members_as_percent_of_their_mean_size": 5.0}, "r²SCAN+rVV10 against HSE06": {"on_each_member's_sign": {"agree": 2, "disagree": 0}, "on_each_pair's_order": {"agree": 1, "disagree": 0}, "mean_difference": 0.08, "mean_absolute_difference_as_percent_of_the_mean_size": 8.1, "mean_absolute_difference_in_changes_between_members_as_percent_of_their_mean_size": 7.8}, "RPBE against HSE06": {"on_each_member's_sign": {"agree": 1, "disagree": 1}, "on_each_pair's_order": {"agree": 1, "disagree": 0}, "mean_difference": 0.205, "mean_absolute_difference_as_percent_of_the_mean_size": 20.8, "mean_absolute_difference_in_changes_between_members_as_percent_of_their_mean_size": 0.6}}}, {"quantity": "the top's height over the separated reactants, with the site neutral, any molecule in the gas and any carrier at the band edge of GaN, in eV", "methods_and_checks": ["Plane-wave PAW DFT, with waves that fade out about a cutoff of 510 eV and end at 561, the one k-point (¼, ¼, ¼) and 0.01 eV of Gaussian smearing. A learned potential proposed each route, and r²SCAN and HSE06 each relaxed its ends and its elastic band, unless a member's note says otherwise. The other hybrids are single points on HSE06's path, and the other functionals on r²SCAN's. Each member has its own lowest route, so the partner atoms can differ, as well as what the series changes. A route has a start and an end. Each is this route's own local minimum, with the reactants or the products side by side, and their lowest form can lie well under it. A site alone was relaxed once from the clean stack's structure, with no search for lower forms. Against 10 measured activation energies of H₂'s reaction with dangling bonds and of the H's loss, with zero-point terms, HSE06 was 0.35 eV off on average (16% of their size). That missed our marks, but beat predicting no change between like cases. The others' mean misses were: HISS 0.36 eV (17%), r²SCAN 0.39 eV (18%). At the Si and Ge of a channel, its barriers counted from H₂ in the gas were on average 0.33 eV too low (21%), and its energies to free an H atom 0.48 eV too high (18%). Some of the measured barriers count from H₂ dissolved in the oxide, which could move that first error by 0.1 eV (6%) either way. Those are all in Si, SiGe, SiC or SiO₂, and no other material's, passivant's or step's energy was checked."], "members": [{"member": "at a depth of 3.0 Å (O263, which was bonded to four O)", "note": "In HSE06 and r²SCAN an atom over 5 Å away moves by over 0.4 Å between the ends, so the energies may include a change in the stack itself.", "HSE06": 2.75, "HISS": 2.94, "r²SCAN": 2.58, "r²SCAN+rVV10": 2.46, "RPBE": 2.87}, {"member": "at a depth of 6.1 Å (O218, which was bonded to four O)", "note": "In HSE06 and r²SCAN an atom over 5 Å away moves by over 0.4 Å between the ends, so the energies may include a change in the stack itself. The two paths differ in whether Ga137–O151 changes, so some of the functionals' spread may come from that.", "HSE06": 2.09, "HISS": 2.11, "r²SCAN": 2.04, "r²SCAN+rVV10": 1.95, "RPBE": 2.5}], "agreement": {"margin": 0.05, "all methods": {"on_each_member's_sign": {"agree": 2, "disagree": 0}, "on_each_pair's_order": {"agree": 1, "disagree": 0}}, "HISS against HSE06": {"on_each_member's_sign": {"agree": 2, "disagree": 0}, "on_each_pair's_order": {"agree": 1, "disagree": 0}, "mean_difference": 0.105, "mean_absolute_difference_as_percent_of_the_mean_size": 4.3, "mean_absolute_difference_in_changes_between_members_as_percent_of_their_mean_size": 25.8}, "r²SCAN against HSE06": {"on_each_member's_sign": {"agree": 2, "disagree": 0}, "on_each_pair's_order": {"agree": 1, "disagree": 0}, "mean_difference": -0.11, "mean_absolute_difference_as_percent_of_the_mean_size": 4.5, "mean_absolute_difference_in_changes_between_members_as_percent_of_their_mean_size": 18.2}, "r²SCAN+rVV10 against HSE06": {"on_each_member's_sign": {"agree": 2, "disagree": 0}, "on_each_pair's_order": {"agree": 1, "disagree": 0}, "mean_difference": -0.215, "mean_absolute_difference_as_percent_of_the_mean_size": 8.9, "mean_absolute_difference_in_changes_between_members_as_percent_of_their_mean_size": 22.7}, "RPBE against HSE06": {"on_each_member's_sign": {"agree": 2, "disagree": 0}, "on_each_pair's_order": {"agree": 1, "disagree": 0}, "mean_difference": 0.265, "mean_absolute_difference_as_percent_of_the_mean_size": 11.0, "mean_absolute_difference_in_changes_between_members_as_percent_of_their_mean_size": 43.9}}}]}